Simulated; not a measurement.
{"formula": "MnScInSe3", "space_group": "P2_1/m", "property": "band gap", "method": {"name": "HSE06, without phonons or spin–orbit coupling", "program": "dft", "known_error": "In our tests on eight chalcogenides of divalent manganese, HSE06 missed the measured gap by 0.3 eV on average, and was about 1 eV too narrow in the one oxide."}, "notes": ["HSE06 with spin–orbit coupling isn't set up here for magnets.", "Spin–orbit coupling, which is left out, may change this gap.", "Coordinates of k are in the reciprocal axes of the conventional cell.", "The remaining notes are on the crystal's structure and ground state.", "r²SCAN+rVV10 can choose the wrong magnetic order, or give one to a crystal that really has none."], "values": {"band_gap_eV": 1.33, "gap_type": "indirect", "valence_top_at": "zone-boundary point k = (0.5, 0, −0.5)", "conduction_bottom_at": "zone-boundary point k = (0, 0.5, 0)", "least_direct_gap_eV": 1.84, "least_direct_gap_at": "zone-boundary point k = (0, 0, 0.5)", "band_gap_with_spin_orbit_eV": null}, "structure": {"cell": {"a": 7.825, "b": 3.919, "c": 10.546, "beta": 109.54}, "sites": [["Mn", "2e", 0.0531, 0.25, 0.1101], ["Sc", "2e", 0.6887, 0.25, 0.6356], ["In", "2e", 0.2831, 0.25, 0.7858], ["Se", "2e", 0.0671, 0.25, 0.3483], ["Se", "2e", 0.5586, 0.25, 0.3695], ["Se", "2e", 0.7597, 0.25, 0.9193]], "relaxed_in": "r²SCAN+rVV10", "starting_structure": "a calculated one from the Open Quantum Materials Database"}, "ground_state": {"method": "r²SCAN+rVV10", "program": "dft", "energy_above_hull_meV_per_atom": 71, "band_gap_eV": 0.89, "magnetic_order": "antiferromagnetic"}, "run_times": {"this_property": ["HSE06 single point with band energies (12 atoms, 30 k-points, bands at 9 k-points, spin-polarised): 89 s on 16 vCPUs (Intel Xeon).", "PBEsol+U single point (12 atoms, 12 k-points, spin-polarised): 12 s on 4 vCPUs (Intel Xeon).", "HSE06 single point (12 atoms, 30 k-points, spin-polarised): 60 s on 16 vCPUs (Intel Xeon).", "Together these used 41 vCPU-minutes."]}}